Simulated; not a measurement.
{"formula": "Cr3O8", "space_group": "Pnnm", "property": "Bader charges", "method": {"name": "r²SCAN+U (U = 1 eV on Cr), with Bader's analysis of the density", "program": "our DFT code", "known_error": "In our tests on over 100 crystals, our DFT code's and VASP's mean charges of an element differed by 0.01 e in the median, and by about 0.3 e at most, in perchlorates, where our DFT code's match a calculation with all the electrons."}, "notes": ["Sites are numbered by element in the order of the structure's list, and are given only where an element's atoms differ by 0.05 e or more.", "A Bader charge is not an oxidation state: in a salt it's usually smaller, and in an alloy it also counts how the atoms share the space.", "Our own script averages the atoms' charges, and gives any maximum of the density on a bond between two like atoms of a non-metal or metalloid to those atoms.", "The remaining notes are on the crystal's structure and ground state.", "r²SCAN+U can choose the wrong magnetic order, or give one to a crystal that really has none."], "structure": {"cell": {"a": 7.147, "b": 7.988, "c": 5.355}, "sites": [["Cr", "2a", 0, 0, 0], ["Cr", "4g", 0.3042, 0.3195, 0], ["O", "4g", 0.0971, 0.2259, 0], ["O", "4g", 0.4636, 0.1876, 0], ["O", "8h", 0.1743, 0.943, 0.246]], "relaxed_in": "r²SCAN+U (U = 1 eV on Cr)", "starting_structure": "a calculated one from the Alexandria database"}, "values": {"mean_charges_e": {"Cr": 2.2, "O": -0.82}, "charges_of_unlike_sites_e": {"O1": -0.88, "O2": -0.6, "O3": -0.91}, "mean_basin_volumes_Å3": {"Cr": 7.2, "O": 15.6}}, "ground_state": {"method": "r²SCAN+U", "program": "our DFT code", "energy_above_hull_meV_per_atom": 54, "magnetic_order": "ferromagnetic"}, "notes_on_the_results": {"notes": ["The basins leave out 4% of the cell, where the density is under 0.001 electrons per bohr³.", "The remaining notes are on the crystal's structure and ground state.", "In our tests on oxides of tetravalent or pentavalent Cr, so narrow a gap in r²SCAN with a U was typically a quarter of HSE06's. So it may be several times too narrow, though the only one that we could set against measurement was too wide."]}, "run_times": {"this_property": ["Our DFT code, r²SCAN+U single point with Bader charges (22 atoms, 192 k-points, spin-polarised): 54 s on 16 vCPUs (AMD EPYC)."]}}